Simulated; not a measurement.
{"step": "Si2Cl6* → 2 SiCl3*", "face": "CoSi(100)", "about": "Part of a network of reactions for the thermal atomic layer deposition of CoSi on itself. The slab was cut from the crystal at rev-vdW-DF2's lattice (a = 4.419 Å), and is 7.5 Å thick, with its lowest 50% of atoms held and Co and Si outermost. In rev-vdW-DF2 it had the lowest surface energy, by only 1 to 3%, of 29 endings of 6 low-index faces that aren't polar, each in its smallest cell, at chemical potentials midway between those of the film's equilibria with its two neighbouring solids. In rev-vdW-DF2's tests of this slab with Cl, CO and an adatom, a finer k-mesh than the energies' moved an energy of adsorption by up to 0.008 eV (0.5%), a wider cell (where the site was the same) by 0.005 eV (0.3%), and more held layers by 0.01 eV (0.7%), where the percentages are of those energies' mean size. The clean slab has no moment in rev-vdW-DF2, but r²SCAN+rVV10 has a magnetic state that is 20 meV an atom lower, which isn't used.", "method": "Plane-wave PAW DFT in our DFT code. rev-vdW-DF2 made the structures and vibrations, from starts that learned potentials proposed, and r²SCAN+rVV10, optB88-vdW and RPBE are single points on those structures. optB88-vdW is close kin to rev-vdW-DF2, so their agreement shows little, and RPBE has no dispersion, so it binds large fragments too weakly. A star marks what is adsorbed. Each fragment is alone in its cell on a clean face, where a film that grows is crowded and rough. Energies are electronic, with no zero-point energy unless they say so. The slab is Co48Si48, with its lowest 48 atoms held, in a cell of 1.17 nm² by 25 Å, with a dipole correction. Its k-mesh is 2×2 shifted for structures and 3×3 for energies, which are extrapolated from a Gaussian smearing of 0.2 eV. Each energy had a search for lower electronic states. rev-vdW-DF2's also tested for a magnet, and the other methods have spin only where it found one. Wavenumbers are with the slab held still, so by the reduced mass the stretch of a bond to one of its atoms is too low, by up to about half where that atom is much the lighter. Reactants and products are each at their lowest found, and apart, from runs that aren't among those timed here. For a metal complex that any cycle doses, a whole silane, H2, O2, O3 and N2O, that is only among the forms in which it lands from the gas. Free molecules and solids were relaxed in rev-vdW-DF2 too, in cells and meshes of their own, and each method has one cutoff for them and the slab. Atoms count as bonded within 1.22 times the sum of their covalent radii plus 0.1 Å, and hollows of different stacking aren't told apart.", "search": "The learned potential PET-MAD began 18 scans and 40 guesses with the bonds half made, and refined the lowest, which it also tried at 24 other places. Another learned potential climbed from 32 copies of the lowest tops. DFT tried 2 of the lowest paths, and a lower one may exist. Moves between sites and conformers are taken to be faster than the step. One calculator jumped between all these structures, which is the likely cause of any warning on its trajectory's energy.", "known_errors": ["Against 15 barriers of small molecules on Ru, Rh, Ir and NiAl, derived from measurements (three are those of functionals that match molecular beams, one of them RPBE), the mean absolute error was 0.41 eV (46% of the mean size) in rev-vdW-DF2, 0.50 (55%) in r²SCAN+rVV10, 0.35 (39%) in optB88-vdW and 0.16 (18%) in RPBE. On average rev-vdW-DF2 put the 7 from the gas 0.56 eV (77%) too low, the 5 splittings on the surface 0.29 eV (31%) too low and the 3 recombinations 0.28 eV (22%) too high. In rev-vdW-DF2, 29 differences between them of over 0.2 eV (0.87 on average) were 58% off, and 86% had the right sign. So rev-vdW-DF2 missed our pass mark (0.2 eV and 25%, with differences under 50% off and 85% right in sign). RPBE met it. Trends between faces are barely tested. No measured case had a halogen, a precursor or a large ligand, or was on Mo or a silicide.", "A random 162 steps were searched again on PET-MAD alone, about three times as hard and from another seed. In rev-vdW-DF2 its top was over 0.1 eV lower (about 14% of a typical barrier) in 24, and that much higher in 11. Only 10 of the lower ones were converged saddles that lead to the products, and those were at most 0.5 eV lower.", "As a test of the program alone, VASP made r²SCAN+rVV10 single points on the same structures for 1099 steps of smaller fragments without spin. Its barriers differed from our DFT code's by a mean 0.004 eV (0.6% of their mean size), and by at most 0.03."], "outcome": "The top is a saddle that was converged on DFT's forces, with a negative curvature along its mode. DFT relaxations from its two sides gave the structures before and after it. Those could stop at 0.05 eV/Å, so either may be a shelf and no true minimum.", "top_above_the_reactants_eV": {"rev-vdW-DF2": 0.24, "r²SCAN+rVV10": 0.35, "optB88-vdW": 0.3, "RPBE": 0.46, "range": "0.22 eV, 65% of their mean size (0.11 eV without RPBE)"}, "top_above_the_free_molecule_eV": {"rev-vdW-DF2": -1.5, "r²SCAN+rVV10": -1.51, "optB88-vdW": -1.47, "RPBE": 0.61, "range": "2.12 eV, 167% of their mean size (0.04 eV without RPBE)", "signs": "differ, but only by RPBE's"}, "reaction_energy_eV": {"rev-vdW-DF2": -1.21, "r²SCAN+rVV10": -1.23, "optB88-vdW": -1.2, "RPBE": -1.46, "range": "0.26 eV, 20% of their mean size (0.03 eV without RPBE)", "signs": "agree"}, "rates": {"about": "By transition-state theory, at kT/h over the highest in free energy of the top and the two sides, with no tunnelling, diffusion or count of equivalent paths. Where two fragments meet, a constant is per site, and is to be multiplied by both coverages. The adsorbate's atoms vibrate harmonically on a rigid slab, with imaginary modes and those under 50 cm⁻¹ raised to that, which understates the entropy of what is loosely bound.", "°C": [200, 300, 400], "forward": {"rev-vdW-DF2_zero_point_change_to_the_top_eV": -0.04, "rev-vdW-DF2_prefactor_over_the_top_at_300_°C_per_s": "1.0e+13", "log10_rate_constant_per_s": {"rev-vdW-DF2": [10.8, 11.2, 11.5], "r²SCAN+rVV10": [9.7, 10.3, 10.7], "optB88-vdW": [10.1, 10.7, 11.1], "RPBE": [8.4, 9.3, 9.9], "range": [2.4, 1.9, 1.6], "range_without_RPBE": [1.1, 0.9, 0.8]}}, "backward": {"rev-vdW-DF2_zero_point_change_to_the_top_eV": -0.03, "rev-vdW-DF2_prefactor_over_the_top_at_300_°C_per_s": "3.9e+12", "log10_rate_constant_per_s": {"rev-vdW-DF2": [-2.6, 0.1, 2.0], "r²SCAN+rVV10": [-4.0, -1.0, 1.0], "optB88-vdW": [-3.1, -0.3, 1.6], "RPBE": [-7.7, -4.1, -1.6], "range": [5.1, 4.2, 3.6], "range_without_RPBE": [1.4, 1.1, 1.0]}}, "from_the_gas": {"about": "Of an ideal gas that is trapped at every collision, and then either leaves or takes this step, on 15 sites a nm².", "collisions_per_site_and_s_at_10_Pa": [4900.0, 4500.0, 4100.0], "log10_chance_per_collision": {"rev-vdW-DF2": [0.0, 0.0, 0.0], "r²SCAN+rVV10": [0.0, 0.0, 0.0], "optB88-vdW": [0.0, 0.0, 0.0], "RPBE": [-11.5, -10.3, -9.3], "range": [11.5, 10.3, 9.3], "range_without_RPBE": [0.0, 0.0, 0.0]}}}, "in_rev-vdW-DF2": {"apart": {"Si2Cl6*": "Cl to 1 Co (×3); Si to 1 Co", "SiCl3*": "Cl to 1 Co; Si to 1 Co"}, "along_the_path": {"before": {"eV_against_the_top_on_the_structures_mesh": -0.25, "parting_Si2–Si5_Å": 2.43, "bonded": "Cl to 1 Co (×3); Si to 1 Co"}, "top": {"eV_against_the_top_on_the_structures_mesh": 0.0, "parting_Si2–Si5_Å": 2.94, "bonded": "Si to 1 Si; Cl to 1 Co (×4); Si to 1 Co"}, "after": {"eV_against_the_top_on_the_structures_mesh": -0.62, "parting_Si2–Si5_Å": 3.58, "bonded": "Si to 1 Si; Cl to 1 Co (×3); Si to 1 Co and 1 Si"}}, "at_the_top": {"bonds_to_the_slab_Å": {"Si2–Si(s)": [2.57], "Cl3–Co(s)": [2.36], "Cl4–Co(s)": [2.38], "Si5–Co(s)": [2.24], "Cl6–Co(s)": [2.5], "Cl7–Co(s)": [2.24]}, "own_bonds_Å": {"Cl1–Si2": 2.1, "Si2–Cl3": 2.19, "Si2–Cl4": 2.22, "Si5–Cl6": 2.26, "Si5–Cl7": 2.46, "Si5–Cl8": 2.09}, "bader_charge_e": -0.73, "bader_charges_e": {"Cl1": -0.69, "Si2": 1.63, "Cl3": -0.65, "Cl4": -0.64, "Si5": 1.46, "Cl6": -0.61, "Cl7": -0.53, "Cl8": -0.7}, "work_function_eV": {"clean": 4.79, "with_it": 5.27}, "d_band_centre_of_the_bonded_atoms_when_clean_eV": -1.05, "largest_move_of_a_slab_atom_Å": 0.23, "wavenumbers_cm-1": "69i 41 56 60 71 75 79 93 102 124 130 134 152 165 182 199 229 235 249 309 339 369 471 503", "structure_Å": "Cl1 0.00 0.00 4.43; Si2 0.37 -0.25 2.39; Cl3 2.57 -0.25 2.39; Cl4 -0.05 -2.42 2.28; Si5 -1.35 2.11 2.06; Cl6 0.52 3.34 2.38; Cl7 -2.91 0.21 2.18; Cl8 -2.51 3.12 3.49; Si(s) 0.47 0.76 0.02; Co(s) 2.65 -0.25 0.03; Co(s) -0.47 -3.22 0.07; Co(s) -0.54 2.93 0.15; Co(s) -3.53 -0.17 0.06"}}, "notes": ["In RPBE the reactant lies above the free molecule at this structure, so that method's rates here mean little."], "run_times": ["a search for a fragment's poses with the learned potential PET-MAD (104 atoms): 1,308 s on 16 vCPUs (AMD EPYC).", "a search for a step's saddles with the learned potential PET-MAD (104 atoms): 968 s on 16 vCPUs (AMD EPYC).", "rev-vdW-DF2 search for a saddle and its ends in our DFT code, with the learned potential PET-MAD choosing the steps (104 atoms): 973 s on 16 vCPUs (AMD EPYC).", "rev-vdW-DF2 relaxation of a slab in our DFT code (96 atoms): 26 s on 16 vCPUs (AMD EPYC).", "rev-vdW-DF2 single point on a slab in our DFT code, with a search for lower electronic states, 3 runs (96 to 104 atoms): 18 to 525 s each on 16 vCPUs (AMD EPYC).", "r²SCAN+rVV10 single point on a slab in our DFT code, with a search for lower electronic states, 2 runs (96 to 104 atoms): 173 to 204 s each on 16 vCPUs (AMD EPYC).", "optB88-vdW single point on a slab in our DFT code, with a search for lower electronic states, 2 runs (96 to 104 atoms): 42 to 76 s each on 16 vCPUs (AMD EPYC).", "RPBE single point on a slab in our DFT code, with a search for lower electronic states, 2 runs (96 to 104 atoms): 36 to 58 s each on 16 vCPUs (AMD EPYC).", "searches for saddles and their ends with a learned potential, and not DFT (104 atoms): 26 s on one shared H100.", "rev-vdW-DF2 force constants of an adsorbate by finite differences in our DFT code, 2 runs (104 atoms): 474 to 498 s each on 16 vCPUs (AMD EPYC)."]}